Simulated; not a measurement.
{"formula": "La2PtCu", "space_group": "Amm2", "property": "relaxed structure and formation energy", "method": {"name": "r²SCAN", "program": "our DFT code", "known_error": "On alloys and other crystals with few anions or none in our tests, it missed measured formation enthalpies by 0.05 eV per atom and volumes by 1.5% on average. Its competing phases and elements may have used any of our builds. Put on one zero, their energies agreed within 0.13 meV per atom in nine of ten, but about one magnetic run in fifty ended in another state."}, "notes": ["A learned potential took the relaxation's first steps, and DFT finished it. No distortion of lower symmetry was looked for, except any that an order of spins or orbitals brings, so the crystal may be unstable against one.", "The values with spin–orbit coupling rest on a further run, with no atom moved. All the others leave it out. In our tests on six compounds, our DFT code and VASP differed by 0.01 eV per atom on average in the coupling's effect on the formation energy.", "The hull is built from a list of measured and predicted phases of these elements, in the same method. Most of those were relaxed by a learned potential and then loosely by DFT, which in a few left the potential's cell as it was.", "In our tests the cohesive energies of 22 transition metals missed by 0.4 eV per atom on average, and a compound carries its elements' errors in proportion.", "The states at the Fermi level are averaged over about 0.1 eV.", "A label such as La1 counts that element's sites, in the structure's order.", "The formation energy is relative to double hcp La, fcc Pt and fcc Cu."], "caution": "Some of these results are doubtful; see the notes after them.", "structure": {"cell": {"a": 4.572, "b": 4.018, "c": 11.006}, "sites": [["La", "2a", 0, 0, 0], ["La", "2b", 0.5, 0, 0.2709], ["Pt", "2a", 0, 0, 0.7126], ["Cu", "2b", 0.5, 0, 0.5605]], "relaxed_in": "r²SCAN", "before_relaxation": {"source": "a calculated one from the Alexandria database", "space_group": "Amm2", "cell": {"a": 4.591, "b": 4.045, "c": 10.987}, "sites": [["La", "2a", 0, 0, 0], ["La", "2b", 0.5, 0, 0.2717], ["Pt", "2a", 0, 0, 0.7136], ["Cu", "2b", 0.5, 0, 0.5599]]}}, "values": {"formation_energy_eV_per_atom": -0.717, "energy_above_hull_meV_per_atom": 21, "cohesive_energy_eV_per_atom": 5.08, "band_gap_eV": 0.0, "states_at_fermi_level_per_eV_per_atom": 0.95, "unenhanced_sommerfeld_coefficient_mJ_per_K2_per_mol_of_atoms": 2.24, "density_g_per_cm3": 8.81, "volume_Å3_per_atom": 25.27, "magnetic_order": "none", "formation_energy_with_spin_orbit_eV_per_atom": -0.705, "band_gap_with_spin_orbit_eV": 0.0, "states_at_fermi_level_with_spin_orbit_per_eV_per_atom": 0.89, "dimensions_of_bonding": 3, "is_polar": true, "nearest_neighbours_Å": {"Pt–Cu": 2.83, "La–Cu": 3.07, "La–Pt": 3.08}, "neighbours": {"La1": "3 Pt (2 at 3.08 and 1 at 3.16 Å), 4 Cu at 3.12 Å and 8 La (2 at 3.76, 4 at 3.95 and 2 at 4.02 Å)", "La2": "3 Cu (2 at 3.07 and 1 at 3.19 Å), 4 Pt at 3.11 Å and 8 La (2 at 3.76, 4 at 3.95 and 2 at 4.02 Å)", "Pt": "2 Cu at 2.83 Å and 7 La (2 at 3.08, 4 at 3.11 and 1 at 3.16 Å)", "Cu": "2 Pt at 2.83 Å and 7 La (2 at 3.07, 4 at 3.12 and 1 at 3.19 Å)"}, "lowest_mixture_of_other_formulas": [{"formula": "La4Pt3", "space_group": "R-3c", "share_of_atoms": 0.486, "formation_energy_eV_per_atom": -1.126, "structure_is_from": "Alexandria"}, {"formula": "LaCu2", "space_group": "P6/mmm", "share_of_atoms": 0.375, "formation_energy_eV_per_atom": -0.195, "structure_is_from": "the Materials Project"}, {"formula": "La7Pt3", "space_group": "P6_3mc", "share_of_atoms": 0.139, "formation_energy_eV_per_atom": -0.844, "structure_is_from": "the Materials Project"}], "energy_above_that_mixture_meV_per_atom": 21}, "notes_on_the_results": {"notes": ["Another structure of this formula, one from Alexandria in space group P2_1/m, lies 9 meV per atom below the crystal. That structure has a formation energy of −0.726 eV per atom and 25.2 Å³ per atom, and is listed with 8 atoms in its primitive cell. On its own mesh of k-points, that structure's gap is zero in r²SCAN.", "No lower state came from starting with parallel or opposed spins."]}, "run_times": {"relaxation_and_ground_state": ["The learned potential PET-MAD, first guess at the structure, which DFT may not use (4 atoms): 8 s on 4 vCPUs (AMD EPYC).", "Our DFT code, r²SCAN single point, 9 runs: from 9 s (4 atoms, 320 k-points, light settings) to 38 s (8 atoms, 160 k-points, spin-polarised, light settings) on 4 vCPUs (AMD EPYC), summing to 2.9 min.", "Our DFT code, r²SCAN single point, 2 runs (8 atoms, 192 k-points, spin-polarised, light settings): 17 to 20 s each on 16 vCPUs (AMD EPYC).", "Our DFT code, r²SCAN relaxation (4 atoms, 420 k-points, 5 steps): 20 s on 4 vCPUs (AMD EPYC).", "Our DFT code, r²SCAN relaxation (4 atoms, 2,112 k-points, 6 steps): 28 s on 16 vCPUs (AMD EPYC).", "Our DFT code, r²SCAN single point with band energies (4 atoms, 480 k-points, bands at 358 k-points): 29 s on 4 vCPUs (AMD EPYC).", "Our DFT code, r²SCAN single point with density of states (4 atoms, 1,755 k-points): 17 s on 16 vCPUs (AMD EPYC).", "Our DFT code, r²SCAN+SOC single point with density of states (4 atoms, 1,755 k-points): 40 s on 16 vCPUs (AMD EPYC).", "Together these used 48 vCPU-minutes."]}}